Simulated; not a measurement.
{"formula": "SnGeS3", "space_group": "P2_1/c", "property": "relaxed structure and ground state", "method": {"name": "optB88-vdW", "program": "VASP 6.6.1", "in_general": "The crystal is relaxed with density functional theory in VASP, a plane-wave PAW code, using optB88-vdW, a nonlocal van der Waals functional, with spin. DFT starts from a learned potential's guess (PET-MAD or PET-OMat) where that lies near the starting structure, and from the starting structure too where the guess goes far. A few collinear magnetic orders are tried wherever a moment survives, and the relaxation keeps the starting symmetry unless such an order lowers it. All this is at 0 K, for perfectly ordered crystals, without zero-point energy, spin–orbit coupling or a Hubbard U. VASP gives the energies, forces and stresses, and our own optimiser moves the atoms and the cell, with the stress corrected for the finite cutoff."}, "values": {"volume_Å3_per_atom": 24.99, "density_g_per_cm3": 3.82, "formation_energy_eV_per_atom": -0.448, "band_gap_eV": 1.26, "least_direct_gap_eV": 1.52, "magnetic_order": "none"}, "structure": {"cell": {"a": 7.319, "b": 10.204, "c": 6.934, "beta": 105.17}, "sites": [["Sn", "4e", 0.1263, 0.0829, 0.2716], ["Ge", "4e", 0.3207, 0.7073, 0.4979], ["S", "4e", 0.053, 0.6777, 0.9217], ["S", "4e", 0.2248, 0.5027, 0.4125], ["S", "4e", 0.4859, 0.2122, 0.684]], "relaxed_in": "optB88-vdW", "starting_structure": "a measured one from the Crystallography Open Database", "before_relaxation": {"space_group": "P2_1/c", "cell": {"a": 7.27, "b": 10.197, "c": 6.846, "beta": 105.34}, "sites": [["Sn", "4e", 0.1247, 0.0815, 0.2738], ["Ge", "4e", 0.3189, 0.7084, 0.4967], ["S", "4e", 0.0519, 0.6783, 0.9191], ["S", "4e", 0.2241, 0.5054, 0.4132], ["S", "4e", 0.4874, 0.2158, 0.6856]]}}, "measured": ["Measured at an unlisted temperature: a = 7.270 Å, b = 10.197 Å, c = 6.846 Å and β = 105.34° (Sejkora et al., European Journal of Mineralogy, 2001; COD 9005509). The relaxed volume is 2.1% larger. In the measured cell, the relaxed fractional coordinates put every atom within 0.04 Å of its measured place."], "notes_on_the_results": {"notes": ["Relaxed SnGeS₃: space group P2_1/c, 20 atoms in the primitive cell, 24.99 Å³ per atom, 3.82 g/cm³", "Neighbours: Sn has 5 S at 2.68 to 2.96 Å [2 more S at 3.54 to 3.59 Å]. Ge has 4 S (2 at 2.23, 1 at 2.28 and 1 at 2.29 Å) [GeS₄ tetrahedron, angles 102 to 120°]. S1 has 1 Ge at 2.23 Å and 3 Sn (1 at 2.93, 1 at 2.94 and 1 at 2.96 Å). S2 has 1 Ge at 2.23 Å and 2 Sn at 2.68 and 2.90 Å. S3 has 2 Ge at 2.28 and 2.29 Å (103° apart). The shortest Sn–Ge distance is 3.55 Å and Ge–Ge 3.57 Å.", "The strongest bonds, judged by their lengths, form layers, and the shortest contact between those is Sn–S at 3.54 Å.", "DFT ends in this structure both from the starting structure and from a learned potential's guess.", "Formation energy: −0.448 eV per atom, from grey Sn (space group Fd-3m), Ge (space group Fd-3m) and orthorhombic S₈ (space group Fddd).", "Magnetism: no moments survive from a start with parallel spins.", "Band gap (optB88-vdW): 1.26 eV, indirect, from the zone-boundary point k = (0.5, 0, 0) to Γ. The least direct gap is 1.52 eV, at a point near k = (0.27, 0, 0.03). Here k is in the reciprocal axes of the conventional cell."]}, "run_times": {"this_calculation": ["VASP, optB88-vdW single point, 2 runs (20 atoms, 12 k-points, spin-polarised, light settings): 78 to 98 s each on 32 vCPUs (AMD EPYC).", "The learned potential PET-OMat, finite-difference Hessian to precondition DFT's relaxation, 3 runs (20 atoms): 11 to 12 s each on 4 vCPUs (AMD EPYC), summing to 34 s.", "VASP, optB88-vdW relaxation, 3 runs (20 atoms): from 2.6 min (8 k-points, 4 steps) to 11 min (12 k-points, 10 steps) on 32 vCPUs (AMD EPYC), summing to 19 min.", "VASP, optB88-vdW single point with band energies (20 atoms, 20 k-points, bands at 112 k-points): 12 min on 32 vCPUs (Intel Xeon).", "Together these used 19 vCPU-hours."]}}